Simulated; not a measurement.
{"formula": "Hf5Co2Bi2", "space_group": "Cmce", "property": "relaxed structure and formation energy", "method": {"name": "r²SCAN", "program": "dft", "known_error": "On compounds other than oxides and halides in our tests, it missed measured formation enthalpies by 0.06 eV per atom and volumes by 1.6% on average. Its competing phases and elements may have used any of our builds. Put on one zero, their energies agreed within 0.13 meV per atom in nine of ten, but about one magnetic run in fifty ended in another state."}, "notes": ["A learned potential took the relaxation's first steps, and DFT finished it. No distortion of lower symmetry was looked for, except any that an order of spins or orbitals brings, so the crystal may be unstable against one.", "The values with spin–orbit coupling rest on a further run, with no atom moved. All the others leave it out.", "The hull is built from a list of measured and predicted phases of these elements, in the same method. Most of those were relaxed by a learned potential and then loosely by DFT, which in a few left the potential's cell as it was.", "In our tests the cohesive energies of 22 transition metals missed by 0.4 eV per atom on average, and a compound carries its elements' errors in proportion.", "Without spin–orbit coupling, which lowers free atoms of Tl, Pb, Bi and Po, the cohesive energy is too high.", "The states at the Fermi level are averaged over about 0.1 eV.", "A label such as Hf1 counts that element's sites, in the structure's order.", "Our list of phases has no other structure of this formula, so none was compared.", "r²SCAN puts the magnetic metals Cr, Fe and Co too low in energy beside many of their compounds, so one that has been made can seem unstable, most of all where that element is among its competing phases. In our tests, the formation energies of CoSb, Co₂P, Zr₂Co, HfCo₂, FeGe, FeSi and Cr₃Si lay about 0.1 to 0.2 eV per atom above measured ones, but those of Pt's alloys with Cr or Fe (CrPt₃, FePt, FePt₃ and Fe₃Pt) lay about as far below."], "structure": {"cell": {"a": 14.559, "b": 7.191, "c": 7.281}, "sites": [["Hf", "4a", 0, 0, 0], ["Hf", "16g", 0.1057, 0.1574, 0.3376], ["Co", "8f", 0, 0.1335, 0.6297], ["Bi", "8d", 0.2125, 0, 0]], "relaxed_in": "r²SCAN", "before_relaxation": {"source": "a calculated one from the Alexandria database", "space_group": "Cmce", "cell": {"a": 14.683, "b": 7.209, "c": 7.31}, "sites": [["Hf", "4a", 0, 0, 0], ["Hf", "16g", 0.1056, 0.1576, 0.3365], ["Co", "8f", 0, 0.1336, 0.6291], ["Bi", "8d", 0.2136, 0, 0]]}}, "values": {"formation_energy_eV_per_atom": -0.293, "energy_above_hull_meV_per_atom": 50, "cohesive_energy_eV_per_atom": 5.39, "band_gap_eV": 0.0, "states_at_fermi_level_per_eV_per_atom": 0.65, "unenhanced_sommerfeld_coefficient_mJ_per_K2_per_mol_of_atoms": 1.54, "density_g_per_cm3": 12.44, "volume_Å3_per_atom": 21.18, "magnetic_order": "none", "formation_energy_with_spin_orbit_eV_per_atom": -0.287, "band_gap_with_spin_orbit_eV": 0.0, "states_at_fermi_level_with_spin_orbit_per_eV_per_atom": 0.66, "dimensions_of_bonding": 3, "is_polar": false, "nearest_neighbours_Å": {"Hf–Co": 2.61, "Hf–Bi": 3.09}, "neighbours": {"Hf1": "4 Co (2 at 2.80 and 2 at 2.86 Å), 2 Bi at 3.09 Å and 8 Hf (4 at 3.11 and 4 at 3.14 Å)", "Hf2": "3 Co (1 at 2.61 and 2 at 2.63 Å), 4 Hf at 3.08 to 3.27 Å and 3 Bi (1 at 3.11, 1 at 3.12 and 1 at 3.14 Å)", "Co": "8 Hf at 2.61 to 2.86 Å and 1 Co at 2.69 Å", "Bi": "7 Hf at 3.09 to 3.14 Å"}, "shortest_distances_of_other_pairs_Å": {"Bi–Bi": 3.76}, "lowest_mixture_of_other_formulas": [{"formula": "Hf4CoBi2", "space_group": "I4/mcm", "share_of_atoms": 0.778, "formation_energy_eV_per_atom": -0.323, "structure_is_by_analogy": true}, {"formula": "HfCo", "space_group": "Pm-3m", "share_of_atoms": 0.222, "formation_energy_eV_per_atom": -0.412, "structure_is_from": "the Materials Project"}], "energy_above_that_mixture_meV_per_atom": 50}, "notes_on_the_results": {"notes": ["The formation energy is relative to hcp Hf, ferromagnetic fcc Co (lower in r²SCAN than its usual form) and rhombohedral Bi.", "No lower state came from starting with parallel or opposed spins."]}, "run_times": {"relaxation_and_ground_state": ["The learned potential PET-OMat, first guess at the structure, which DFT may not use (18 atoms): 8 s on 4 vCPUs (Intel Xeon).", "r²SCAN single point (18 atoms, 36 k-points, spin-polarised): 31 s on 4 vCPUs (AMD EPYC).", "r²SCAN single point, 10 runs: from 7 s (18 atoms, 144 k-points, light settings) to 91 s (36 atoms, 72 k-points, spin-polarised, light settings) on 16 vCPUs, summing to 6.7 min.", "r²SCAN relaxation (18 atoms, 96 k-points, 5 steps): 37 s on 16 vCPUs (Intel Xeon).", "r²SCAN single point with band energies (18 atoms, 144 k-points, bands at 127 k-points): 51 s on 16 vCPUs (Intel Xeon).", "r²SCAN single point with density of states (18 atoms, 48 k-points, 384-point k-mesh for the density of states): 22 s on 16 vCPUs (Intel Xeon).", "r²SCAN+SOC single point with density of states (18 atoms, 48 k-points, 384-point k-mesh for the density of states): 2.6 min on 16 vCPUs (Intel Xeon).", "Together these used 3.0 vCPU-hours."]}}